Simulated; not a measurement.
{"series": "the dangling bond left at site 127 in a stack of SiO₂ on Si(110), and in stacks of the same bonding, by the channel's share of Ge", "what_changes": "the channel's share of Ge", "about": "These values are gathered from the members' own records, and the series may have further members that aren't given here. A pair of members is compared in the methods that have both. The methods disagree on it if two put it in opposite orders, each by more than any stated margin, and it's otherwise too close to tell if one is within that margin. Signs are counted likewise. A percentage is null where the mean size is within the margin. Agreement between methods doesn't show that they're right.", "quantities": [{"quantity": "the level +1/0, in eV over the valence edge that each member names", "methods_and_checks": ["Plane-wave PAW DFT, with waves that fade out about a cutoff of 510 eV and end at 561, the one k-point (¼, ¼, ¼) and 0.01 eV of Gaussian smearing. The meta-GGA r²SCAN and the screened hybrid HSE06 each relaxed all the atoms, at a fixed lattice. Each cell is a periodic stack of 200 to 350 atoms or so, and a charge's images are corrected for in a model of layered dielectrics. Each charge has the lowest form that a search found near that site with the charge kept at the defect. Where a level lies outside the stack's gap, one of its charges is only metastable, and may lie several eV over a form that gives its carrier to the bands. A layer's band edges are calculated apart, in the same functional on a k-mesh, and lined up by the potential at its inner atoms. They are the bulk material's, and lack a thin layer's confinement, though a monolayer's are those of the lone sheet. A crystal's have r²SCAN's shift from spin–orbit coupling, which nothing else has, and a glass's lie in the tails of its bands. Against 10 measured levels of dangling bonds at Si and SiC under SiO₂, HSE06 was 0.58 eV off on average (28% of the gap). That failed our check, as it did no better between like cases than predicting no change. On Si its +1/0 levels were on average 0.31 eV too low (28%), and its 0/−1 levels 0.13 eV too high (12%). On SiC those of a C adatom over a second-layer C, which may not be the measured centre, were 2.01 eV too high (62%). Against 46 measured levels of main-group defects in bulk crystals, placed in the middle of such stacks' channels, HSE06 gave a value for 43, and was 0.13 eV off on average (7% of the gap). That missed our marks, but beat predicting no change between like cases. Against 24 measured levels of transition metals placed likewise, HSE06 was 0.18 eV off on average (13% of the gap). That passed our check. Against 9 measured levels in insulators, which are less surely assigned, HSE06 gave a value for 7, and was 0.54 eV off on average (8% of the insulator's calculated gap), mostly too low. That missed our marks, but beat predicting no change between like cases. Against 36 measured valence offsets at insulators, HSE06 was 0.73 eV off on average (36% of their size), mostly too low. That missed our marks, but beat predicting no change between like cases. HSE06's isotropic hyperfine couplings were a median of 22% from 9 measured ones. That missed our marks, but beat predicting no change between like cases."], "members": [{"member": "0%: a dangling bond on Si, backed by three O, 4.3 Å into the amorphous SiO₂ from interface 2, Si(110) under SiO₂ (at H127), from the valence edge of Si", "TASK": -0.03}, {"member": "25%: a dangling bond on Si, backed by three O, 4.3 Å into the amorphous SiO₂ from interface 2, strained Si₀.₇₅Ge₀.₂₅(110) under SiO₂ (at H127), from the valence edge of Si₀.₇₅Ge₀.₂₅", "note": "In r²SCAN the search found a lower electronic state for charge −1, whose energy is given without a relaxation of its own."}]}, {"quantity": "the level 0/−1, in eV over the valence edge that each member names", "methods_and_checks": ["Plane-wave PAW DFT, with waves that fade out about a cutoff of 510 eV and end at 561, the one k-point (¼, ¼, ¼) and 0.01 eV of Gaussian smearing. The meta-GGA r²SCAN and the screened hybrid HSE06 each relaxed all the atoms, at a fixed lattice. Each cell is a periodic stack of 200 to 350 atoms or so, and a charge's images are corrected for in a model of layered dielectrics. Each charge has the lowest form that a search found near that site with the charge kept at the defect. Where a level lies outside the stack's gap, one of its charges is only metastable, and may lie several eV over a form that gives its carrier to the bands. A layer's band edges are calculated apart, in the same functional on a k-mesh, and lined up by the potential at its inner atoms. They are the bulk material's, and lack a thin layer's confinement, though a monolayer's are those of the lone sheet. A crystal's have r²SCAN's shift from spin–orbit coupling, which nothing else has, and a glass's lie in the tails of its bands. Against 10 measured levels of dangling bonds at Si and SiC under SiO₂, HSE06 was 0.58 eV off on average (28% of the gap). That failed our check, as it did no better between like cases than predicting no change. On Si its +1/0 levels were on average 0.31 eV too low (28%), and its 0/−1 levels 0.13 eV too high (12%). On SiC those of a C adatom over a second-layer C, which may not be the measured centre, were 2.01 eV too high (62%). Against 46 measured levels of main-group defects in bulk crystals, placed in the middle of such stacks' channels, HSE06 gave a value for 43, and was 0.13 eV off on average (7% of the gap). That missed our marks, but beat predicting no change between like cases. Against 24 measured levels of transition metals placed likewise, HSE06 was 0.18 eV off on average (13% of the gap). That passed our check. Against 9 measured levels in insulators, which are less surely assigned, HSE06 gave a value for 7, and was 0.54 eV off on average (8% of the insulator's calculated gap), mostly too low. That missed our marks, but beat predicting no change between like cases. Against 36 measured valence offsets at insulators, HSE06 was 0.73 eV off on average (36% of their size), mostly too low. That missed our marks, but beat predicting no change between like cases. HSE06's isotropic hyperfine couplings were a median of 22% from 9 measured ones. That missed our marks, but beat predicting no change between like cases."], "members": [{"member": "0%: a dangling bond on Si, backed by three O, 4.3 Å into the amorphous SiO₂ from interface 2, Si(110) under SiO₂ (at H127), from the valence edge of Si", "HSE06": 2.01, "HISS": 2.4, "TASK": 2.06}, {"member": "25%: a dangling bond on Si, backed by three O, 4.3 Å into the amorphous SiO₂ from interface 2, strained Si₀.₇₅Ge₀.₂₅(110) under SiO₂ (at H127), from the valence edge of Si₀.₇₅Ge₀.₂₅", "note": "In r²SCAN the search found a lower electronic state for charge −1, whose energy is given without a relaxation of its own.", "HSE06": 1.73, "HISS": 2.1, "TASK": 1.83, "r²SCAN": 1.35}], "agreement": {"margin": 0.05, "HISS against HSE06": {"on_each_member's_sign": {"agree": 2, "disagree": 0}, "on_each_pair's_order": {"agree": 1, "disagree": 0}, "mean_difference": 0.38, "mean_absolute_difference_as_percent_of_the_mean_size": 20.3, "mean_absolute_difference_in_changes_between_members_as_percent_of_their_mean_size": 7.1}, "TASK against HSE06": {"on_each_member's_sign": {"agree": 2, "disagree": 0}, "on_each_pair's_order": {"agree": 1, "disagree": 0}, "mean_difference": 0.075, "mean_absolute_difference_as_percent_of_the_mean_size": 4.0, "mean_absolute_difference_in_changes_between_members_as_percent_of_their_mean_size": 17.9}}}, {"quantity": "the formation energy of charge +1, in eV, from the site with its H, with atoms exchanged with their elements and the Fermi level at the valence edge that each member names", "methods_and_checks": ["Plane-wave PAW DFT, with waves that fade out about a cutoff of 510 eV and end at 561, the one k-point (¼, ¼, ¼) and 0.01 eV of Gaussian smearing. The meta-GGA r²SCAN and the screened hybrid HSE06 each relaxed all the atoms, at a fixed lattice. Each cell is a periodic stack of 200 to 350 atoms or so, and a charge's images are corrected for in a model of layered dielectrics. Each charge has the lowest form that a search found near that site with the charge kept at the defect. Where a level lies outside the stack's gap, one of its charges is only metastable, and may lie several eV over a form that gives its carrier to the bands. A layer's band edges are calculated apart, in the same functional on a k-mesh, and lined up by the potential at its inner atoms. They are the bulk material's, and lack a thin layer's confinement, though a monolayer's are those of the lone sheet. A crystal's have r²SCAN's shift from spin–orbit coupling, which nothing else has, and a glass's lie in the tails of its bands. Against 10 measured levels of dangling bonds at Si and SiC under SiO₂, HSE06 was 0.58 eV off on average (28% of the gap). That failed our check, as it did no better between like cases than predicting no change. On Si its +1/0 levels were on average 0.31 eV too low (28%), and its 0/−1 levels 0.13 eV too high (12%). On SiC those of a C adatom over a second-layer C, which may not be the measured centre, were 2.01 eV too high (62%). Against 46 measured levels of main-group defects in bulk crystals, placed in the middle of such stacks' channels, HSE06 gave a value for 43, and was 0.13 eV off on average (7% of the gap). That missed our marks, but beat predicting no change between like cases. Against 24 measured levels of transition metals placed likewise, HSE06 was 0.18 eV off on average (13% of the gap). That passed our check. Against 9 measured levels in insulators, which are less surely assigned, HSE06 gave a value for 7, and was 0.54 eV off on average (8% of the insulator's calculated gap), mostly too low. That missed our marks, but beat predicting no change between like cases. Against 36 measured valence offsets at insulators, HSE06 was 0.73 eV off on average (36% of their size), mostly too low. That missed our marks, but beat predicting no change between like cases. HSE06's isotropic hyperfine couplings were a median of 22% from 9 measured ones. That missed our marks, but beat predicting no change between like cases."], "members": [{"member": "0%: a dangling bond on Si, backed by three O, 4.3 Å into the amorphous SiO₂ from interface 2, Si(110) under SiO₂ (at H127), from the valence edge of Si", "r²SCAN": 1.38}, {"member": "25%: a dangling bond on Si, backed by three O, 4.3 Å into the amorphous SiO₂ from interface 2, strained Si₀.₇₅Ge₀.₂₅(110) under SiO₂ (at H127), from the valence edge of Si₀.₇₅Ge₀.₂₅", "note": "In r²SCAN the search found a lower electronic state for charge −1, whose energy is given without a relaxation of its own.", "HSE06": 1.41, "HISS": 1.27, "r²SCAN": 1.63}]}, {"quantity": "the formation energy of charge 0, in eV, from the site with its H, with atoms exchanged with their elements", "methods_and_checks": ["Plane-wave PAW DFT, with waves that fade out about a cutoff of 510 eV and end at 561, the one k-point (¼, ¼, ¼) and 0.01 eV of Gaussian smearing. The meta-GGA r²SCAN and the screened hybrid HSE06 each relaxed all the atoms, at a fixed lattice. Each cell is a periodic stack of 200 to 350 atoms or so, and a charge's images are corrected for in a model of layered dielectrics. Each charge has the lowest form that a search found near that site with the charge kept at the defect. Where a level lies outside the stack's gap, one of its charges is only metastable, and may lie several eV over a form that gives its carrier to the bands. A layer's band edges are calculated apart, in the same functional on a k-mesh, and lined up by the potential at its inner atoms. They are the bulk material's, and lack a thin layer's confinement, though a monolayer's are those of the lone sheet. A crystal's have r²SCAN's shift from spin–orbit coupling, which nothing else has, and a glass's lie in the tails of its bands. Against 10 measured levels of dangling bonds at Si and SiC under SiO₂, HSE06 was 0.58 eV off on average (28% of the gap). That failed our check, as it did no better between like cases than predicting no change. On Si its +1/0 levels were on average 0.31 eV too low (28%), and its 0/−1 levels 0.13 eV too high (12%). On SiC those of a C adatom over a second-layer C, which may not be the measured centre, were 2.01 eV too high (62%). Against 46 measured levels of main-group defects in bulk crystals, placed in the middle of such stacks' channels, HSE06 gave a value for 43, and was 0.13 eV off on average (7% of the gap). That missed our marks, but beat predicting no change between like cases. Against 24 measured levels of transition metals placed likewise, HSE06 was 0.18 eV off on average (13% of the gap). That passed our check. Against 9 measured levels in insulators, which are less surely assigned, HSE06 gave a value for 7, and was 0.54 eV off on average (8% of the insulator's calculated gap), mostly too low. That missed our marks, but beat predicting no change between like cases. Against 36 measured valence offsets at insulators, HSE06 was 0.73 eV off on average (36% of their size), mostly too low. That missed our marks, but beat predicting no change between like cases. HSE06's isotropic hyperfine couplings were a median of 22% from 9 measured ones. That missed our marks, but beat predicting no change between like cases."], "members": [{"member": "0%: a dangling bond on Si, backed by three O, 4.3 Å into the amorphous SiO₂ from interface 2, Si(110) under SiO₂ (at H127), from the valence edge of Si", "HSE06": 1.98, "HISS": 2.06, "r²SCAN": 1.92}, {"member": "25%: a dangling bond on Si, backed by three O, 4.3 Å into the amorphous SiO₂ from interface 2, strained Si₀.₇₅Ge₀.₂₅(110) under SiO₂ (at H127), from the valence edge of Si₀.₇₅Ge₀.₂₅", "note": "In r²SCAN the search found a lower electronic state for charge −1, whose energy is given without a relaxation of its own.", "HSE06": 1.98, "HISS": 2.06, "r²SCAN": 1.92}], "agreement": {"margin": 0.05, "all methods": {"on_each_member's_sign": {"agree": 2, "disagree": 0}, "on_each_pair's_order": {"agree": 0, "disagree": 0, "too_close_to_tell": 1}}, "HISS against HSE06": {"on_each_member's_sign": {"agree": 2, "disagree": 0}, "on_each_pair's_order": {"agree": 0, "disagree": 0, "too_close_to_tell": 1}, "mean_difference": 0.08, "mean_absolute_difference_as_percent_of_the_mean_size": 4.0, "mean_absolute_difference_in_changes_between_members_as_percent_of_their_mean_size": null}, "r²SCAN against HSE06": {"on_each_member's_sign": {"agree": 2, "disagree": 0}, "on_each_pair's_order": {"agree": 0, "disagree": 0, "too_close_to_tell": 1}, "mean_difference": -0.06, "mean_absolute_difference_as_percent_of_the_mean_size": 3.0, "mean_absolute_difference_in_changes_between_members_as_percent_of_their_mean_size": null}}}, {"quantity": "the formation energy of charge −1, in eV, from the site with its H, with atoms exchanged with their elements and the Fermi level at the valence edge that each member names", "methods_and_checks": ["Plane-wave PAW DFT, with waves that fade out about a cutoff of 510 eV and end at 561, the one k-point (¼, ¼, ¼) and 0.01 eV of Gaussian smearing. The meta-GGA r²SCAN and the screened hybrid HSE06 each relaxed all the atoms, at a fixed lattice. Each cell is a periodic stack of 200 to 350 atoms or so, and a charge's images are corrected for in a model of layered dielectrics. Each charge has the lowest form that a search found near that site with the charge kept at the defect. Where a level lies outside the stack's gap, one of its charges is only metastable, and may lie several eV over a form that gives its carrier to the bands. A layer's band edges are calculated apart, in the same functional on a k-mesh, and lined up by the potential at its inner atoms. They are the bulk material's, and lack a thin layer's confinement, though a monolayer's are those of the lone sheet. A crystal's have r²SCAN's shift from spin–orbit coupling, which nothing else has, and a glass's lie in the tails of its bands. Against 10 measured levels of dangling bonds at Si and SiC under SiO₂, HSE06 was 0.58 eV off on average (28% of the gap). That failed our check, as it did no better between like cases than predicting no change. On Si its +1/0 levels were on average 0.31 eV too low (28%), and its 0/−1 levels 0.13 eV too high (12%). On SiC those of a C adatom over a second-layer C, which may not be the measured centre, were 2.01 eV too high (62%). Against 46 measured levels of main-group defects in bulk crystals, placed in the middle of such stacks' channels, HSE06 gave a value for 43, and was 0.13 eV off on average (7% of the gap). That missed our marks, but beat predicting no change between like cases. Against 24 measured levels of transition metals placed likewise, HSE06 was 0.18 eV off on average (13% of the gap). That passed our check. Against 9 measured levels in insulators, which are less surely assigned, HSE06 gave a value for 7, and was 0.54 eV off on average (8% of the insulator's calculated gap), mostly too low. That missed our marks, but beat predicting no change between like cases. Against 36 measured valence offsets at insulators, HSE06 was 0.73 eV off on average (36% of their size), mostly too low. That missed our marks, but beat predicting no change between like cases. HSE06's isotropic hyperfine couplings were a median of 22% from 9 measured ones. That missed our marks, but beat predicting no change between like cases."], "members": [{"member": "0%: a dangling bond on Si, backed by three O, 4.3 Å into the amorphous SiO₂ from interface 2, Si(110) under SiO₂ (at H127), from the valence edge of Si", "HSE06": 3.99, "HISS": 4.46}, {"member": "25%: a dangling bond on Si, backed by three O, 4.3 Å into the amorphous SiO₂ from interface 2, strained Si₀.₇₅Ge₀.₂₅(110) under SiO₂ (at H127), from the valence edge of Si₀.₇₅Ge₀.₂₅", "note": "In r²SCAN the search found a lower electronic state for charge −1, whose energy is given without a relaxation of its own.", "HSE06": 3.71, "HISS": 4.16, "r²SCAN": 3.27}], "agreement": {"margin": 0.05, "all methods": {"on_each_member's_sign": {"agree": 2, "disagree": 0}, "on_each_pair's_order": {"agree": 1, "disagree": 0}}, "HISS against HSE06": {"on_each_member's_sign": {"agree": 2, "disagree": 0}, "on_each_pair's_order": {"agree": 1, "disagree": 0}, "mean_difference": 0.46, "mean_absolute_difference_as_percent_of_the_mean_size": 11.9, "mean_absolute_difference_in_changes_between_members_as_percent_of_their_mean_size": 7.1}}}]}